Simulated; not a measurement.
{"formula": "YCu3O2(SeO3)2Cl", "space_group": "Pmmn", "property": "electronic permittivity and Born charges", "method": {"name": "HSE06 perturbation theory, with the ions held, on the structure from r²SCAN, in its magnetic order", "program": "dft", "known_error": "In our tests of HSE06 on 15 magnetic insulators, beside four in which it gave no value or didn't finish, the electronic permittivity was typically 6% from the measured one, and no crystal's mean error was much over 10%, except in two compounds of Eu, whose values were 20 and 51% too high."}, "notes": ["The indices and the reflectance, at normal incidence, hold well below the gap and above the vibrations, and the polarisability is by Clausius and Mossotti's relation. A single permittivity is a mean over directions, and the single index and the reflectance follow from the mean electronic permittivity. The principal indices are listed lowest first, and the birefringence is their spread.", "Tensors have x along a and y in the plane of a and b, and a Born tensor is that of the atom at its site's listed position, with a row for each direction of the field. An element's sites are numbered in the structure's order.", "The structure's stability wasn't tested in HSE06.", "The remaining notes are on the crystal's structure and ground state.", "r²SCAN can choose the wrong magnetic order, or give one to a crystal that really has none."], "caution": "Some of these results are doubtful; see the notes after them.", "structure": {"origin_choice": 2, "cell": {"a": 6.291, "b": 9.458, "c": 6.99}, "sites": [["Y", "2a", 0.25, 0.25, 0.2646], ["Cu", "2a", 0.25, 0.25, 0.795], ["Cu", "4c", 0, 0, 0], ["Se", "4e", 0.25, 0.5601, 0.591], ["Cl", "2b", 0.25, 0.75, 0.1437], ["O", "4e", 0.25, 0.1114, 0.9955], ["O", "4e", 0.25, 0.1199, 0.5753], ["O", "8g", 0.0384, 0.5877, 0.7396]], "relaxed_in": "r²SCAN", "starting_structure": "a calculated one from the Materials Project"}, "values": {"electronic_permittivity": 3.72, "refractive_index": 1.93, "principal_refractive_indices": [1.882, 1.946, 1.955], "birefringence": 0.073, "reflectance_below_the_gap": 0.1, "electronic_polarisability_Å3_per_formula_unit": 23.6, "electronic_permittivity_tensor": [[3.82, 0, 0], [0, 3.79, 0], [0, 0, 3.54]], "born_charges_e": [{"site": "Y", "mean": 4.29, "tensor": [[4.25, 0, 0], [0, 4.44, 0], [0, 0, 4.19]]}, {"site": "Cu1", "mean": 1.92, "tensor": [[1.39, 0, 0], [0, 2.37, 0], [0, 0, 1.99]]}, {"site": "Cu2", "mean": 1.98, "tensor": [[2.18, 0.12, -0.45], [0.31, 1.82, -0.01], [-0.07, 0.3, 1.92]]}, {"site": "Se", "mean": 2.68, "tensor": [[3.33, 0, 0], [0, 2.63, 0.61], [0, 0.69, 2.08]]}, {"site": "Cl", "mean": -1.44, "tensor": [[-1.6, 0, 0], [0, -1.62, 0], [0, 0, -1.11]]}, {"site": "O1", "mean": -1.86, "tensor": [[-2.03, 0, 0], [0, -1.92, 0.02], [0, -0.1, -1.62]]}, {"site": "O2", "mean": -1.75, "tensor": [[-1.01, 0, 0], [0, -2.66, -0.25], [0, 0.44, -1.57]]}, {"site": "O3", "mean": -1.72, "tensor": [[-2.24, 0.28, 0.95], [0.62, -1.23, -0.29], [0.34, 0.06, -1.68]]}]}, "ground_state": {"method": "r²SCAN", "program": "dft", "energy_above_hull_meV_per_atom": 0, "magnetic_order": "ferromagnetic", "kind_of_order_is_decided_in_this_method": false}, "notes_on_the_results": {"notes": ["Where the gap without exact exchange is narrow or closed, as it is here, HSE06's electronic permittivity can be far off.", "The remaining notes are on the crystal's structure and ground state.", "The magnetic order is undecided, since the lowest states are too close to rank with confidence.", "The gap depends on the order: in r²SCAN and on the same k-points, another state, with opposed spins and no net moment, has a gap that is 0.11 eV wider.", "Without a U, the gap in r²SCAN of a compound with moments on an open d shell can be several times too narrow."]}, "run_times": {"this_property": ["HSE06 single point (30 atoms, 24 k-points, spin-polarised): 2.4 min on 16 vCPUs (Intel Xeon).", "HSE06 DFPT permittivity and Born charges with their ground state (30 atoms, 24 k-points, further k-points of its own for the field's response, spin-polarised): 18 min on 32 vCPUs (Intel Xeon).", "Together these used 10 vCPU-hours."]}}